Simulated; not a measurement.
{"formula": "ScTa2C2", "space_group": "C2/c", "property": "electric field gradients and quadrupole couplings", "method": {"name": "r²SCAN", "program": "dft", "known_error": "In our tests on 74 crystals, 83 quadrupole couplings of various elements lay typically 10% from the measured ones, and within 25% four times in five, though small ones can be far off."}, "notes": ["The gradients are for atoms at rest. Vzz is the tensor's principal value of largest size. A coupling is the size of eQVzz/h, for the isotope's tabulated quadrupole moment Q (Stone, IAEA, INDC(NDS)-0833, 2021). A site's number counts its element's sites in the structure's order.", "Spin–orbit coupling is left out, which can move the gradients at and beside Ta. In our tests it moved some heavy elements' by next to nothing, and Bi's in Bi₂Se₃ by over half."], "caution": "Some of these results are doubtful; see the notes after them.", "values": {"sites": {"Sc": {"Vzz_1e21_V_per_m2": -1.36, "asymmetry": 0.68, "Vzz_axis": "towards a neighbouring C", "isotope": "45Sc", "quadrupole_coupling_size_MHz": 7.21, "highest_NQR_line_MHz": 1.47}, "Ta1": {"Vzz_1e21_V_per_m2": -16.0, "asymmetry": 0.98, "isotope": "181Ta", "quadrupole_coupling_size_MHz": 1225, "highest_NQR_line_MHz": 235}, "Ta2": {"Vzz_1e21_V_per_m2": 54.4, "asymmetry": 0.07, "isotope": "181Ta", "quadrupole_coupling_size_MHz": 4171, "highest_NQR_line_MHz": 893}, "C": {"Vzz_1e21_V_per_m2": -0.98, "asymmetry": 0.69}}}, "structure": {"cell": {"a": 5.529, "b": 9.469, "c": 5.535, "beta": 110.41}, "sites": [["Sc", "4e", 0, 0.082, 0.25], ["Ta", "4e", 0, 0.4387, 0.25], ["Ta", "4e", 0, 0.7563, 0.25], ["C", "8f", 0.2397, 0.4129, 0.0017]], "relaxed_in": "r²SCAN", "starting_structure": "a calculated one from the Alexandria database"}, "ground_state": {"method": "r²SCAN", "program": "dft", "energy_above_hull_meV_per_atom": 79, "magnetic_order": "none"}, "notes_on_the_results": {"notes": ["At Ta1, Ta2 and C, a coarser mesh of k-points may change the gradient by up to a quarter, or by 0.04 × 10²¹ V/m² where it is small.", "Where the asymmetry is near 1, Vzz's sign and axis say little."]}, "run_times": {"this_property": ["r²SCAN single point with electric field gradients, 2 runs (10 atoms): 20 s (1,584 k-points) and 24 s (15×15×15 k-mesh) on 16 vCPUs."]}}